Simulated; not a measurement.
{"formula": "Sr2GeSe4", "space_group": "Ama2", "property": "Seebeck coefficient against doping and temperature", "of": {"carriers": "electrons"}, "method": {"name": "Boltzmann equation at a constant relaxation time, on HSE06's bands with spin–orbit coupling, as our own script fitted them to its levels and r²SCAN's", "program": "The DFT code and BoltzTraP2 26.3.1", "known_error": "In our only tests with gaps over 1 eV in r²SCAN, on three oxides and TiCoSb, whose gaps reach 2.2 eV, it fell short of all 14 measured coefficients, typically by a third. Our checks add no k-points between the lines that a note describes, so a value can occasionally be off by several times what they show, above all where many bands cross near an edge, as in a supercell."}, "notes": ["Each mass is that of one parabolic band with as many electrons and the same conductivity or Seebeck coefficient.", "The values without an axis are for grains of all orientations side by side.", "While one sign of carrier conducts, the coefficient depends on how the relaxation time changes with energy, and not on its length. The second set of values has scattering in proportion to the density of states, which in doped crystals missed measurements by more, nearly always falling short, and sometimes had the wrong sign.", "The highest power factor is sought among the dopings of 10¹⁷ to 10²¹ per cm³ that give the coefficient the carriers' own sign, and leave the Fermi level within 0.5 eV of the gap.", "Doping only moves the Fermi level in the static crystal's bands, which is crude at 10²¹ per cm³. Phonon drag and polarons are left out, and whether the crystal can be so doped or so heated isn't calculated.", "The remaining notes are on the crystal's structure and ground state.", "The gap in r²SCAN+rVV10 is typically 20 to 30% too narrow, by our tests."], "caution": "Some of these results are doubtful; see the notes after them.", "values": {"net_doping_per_cm3": [1e+18, 1e+19, 1e+20, 1e+21], "seebeck_coefficient_microvolt_per_K": {"300 K": [-388, -199, -63, null], "600 K": [-480, -285, -115, -27], "900 K": [-536, -339, -158, -43]}, "seebeck_coefficient_with_scattering_by_density_of_states_microvolt_per_K": {"300 K": [-340, -154, -31, null], "600 K": [-425, -231, -65, 51], "900 K": [-475, -278, -97, 45]}, "seebeck_coefficient_by_axis_microvolt_per_K": {"a": {"300 K": [-389, -199, -63, null], "600 K": [-482, -287, -118, -33], "900 K": [-540, -343, -164, -48]}, "b": {"300 K": [-387, -198, -60, null], "600 K": [-477, -282, -111, -25], "900 K": [-531, -335, -153, -41]}, "c": {"300 K": [-388, -199, -63, null], "600 K": [-480, -285, -115, -22], "900 K": [-536, -339, -157, -38]}}, "conductivity_over_relaxation_time_1e18_per_ohm_m_s": {"300 K": [0.062, 0.61, 5.3, null], "600 K": [0.056, 0.56, 5.0, 22], "900 K": [0.05, 0.49, 4.4, 19]}, "conductivity_over_relaxation_time_by_axis_1e18_per_ohm_m_s": {"a": {"300 K": [0.063, 0.62, 5.5, null], "600 K": [0.058, 0.58, 5.2, 26], "900 K": [0.052, 0.51, 4.6, 23]}, "b": {"300 K": [0.049, 0.48, 4.1, null], "600 K": [0.044, 0.43, 3.8, 15], "900 K": [0.038, 0.37, 3.3, 13]}, "c": {"300 K": [0.073, 0.72, 6.4, null], "600 K": [0.067, 0.66, 5.9, 25], "900 K": [0.059, 0.58, 5.2, 22]}}, "fermi_level_above_the_conduction_band_bottom_eV": {"300 K": [-0.05, 0.02, 0.16, null], "600 K": [-0.16, -0.03, 0.14, 0.49], "900 K": [-0.3, -0.11, 0.11, 0.45]}, "conductivity_mass_in_electron_masses": {"300 K": [0.46, 0.46, 0.53, null], "600 K": [0.5, 0.51, 0.57, 1.3], "900 K": [0.57, 0.58, 0.64, 1.5]}, "seebeck_mass_in_electron_masses": {"300 K": [0.44, 0.44, 0.46, null], "600 K": [0.45, 0.45, 0.46, 0.45], "900 K": [0.46, 0.46, 0.47, 0.48]}, "highest_power_factor_over_relaxation_time_1e10_W_per_m_K2_s": {"300 K": 2.7, "600 K": 6.9, "900 K": 11}, "doping_at_that_power_factor_per_cm3": {"300 K": 3e+19, "600 K": 6e+19, "900 K": 1e+20}, "seebeck_coefficient_at_that_power_factor_microvolt_per_K": {"300 K": -134, "600 K": -145, "900 K": -156}, "gap_of_these_bands_eV": 2.59}, "structure": {"cell": {"a": 10.277, "b": 10.537, "c": 7.426}, "sites": [["Sr", "4a", 0, 0, 0], ["Sr", "4b", 0.25, 0.1921, 0.4456], ["Ge", "4b", 0.25, 0.2749, 0.9635], ["Se", "4b", 0.25, 0.0763, 0.8119], ["Se", "4b", 0.25, 0.4312, 0.7342], ["Se", "8c", 0.0605, 0.2828, 0.1435]], "relaxed_in": "r²SCAN+rVV10", "starting_structure": "a measured one from the Crystallography Open Database"}, "ground_state": {"method": "r²SCAN+rVV10", "program": "dft", "energy_above_hull_meV_per_atom": 0, "magnetic_order": "none"}, "notes_on_the_results": {"notes": ["The bands are r²SCAN's, corrected by a fit to HSE06's own levels at 37 k-points. Near the edges the fit misses a point that is left out of it by about 3 meV, on average.", "The bands have a gap of 2.59 eV, against a gap of 2.07 eV in r²SCAN with spin–orbit coupling.", "Within 0.3 eV of their bottom, the conduction bands have minima at the zone-boundary point k = (0, 1, 0) (one valley). Here k is in the reciprocal axes of the conventional cell. Valleys with a barrier of under 15 meV between them count as one. Where two bands cross, the interpolation can make the crossing look like a valley.", "The sums count the calculated bands' states within 1.2 eV of the band edges, with BoltzTraP2's limit on the Fermi function's argument (fd._FD_XMAX) set to 60. For the second set, our script finds the mean squared velocity at each energy in bins of 0.005 meV, on up to eight randomly shifted k-meshes.", "BoltzTraP2 interpolated the bands from 295 k-points that symmetry leaves distinct, and misses further points near the edges by about 2 meV. The crystal's lattice planes lie up to 10.3 Å apart, so each k-point near a band edge was put on a line of 12 across the zone, at right angles to those planes. As a check, the sums were repeated with lines of half as many, and with a Fourier series that is smoother from one line to the next, each time with other random shifts. That changes the given tables of Seebeck coefficients and conductivities by 3% or less, with a coefficient's size taken as at least 86 μV/K and at most 500.", "A null Seebeck coefficient at one doping is where the Fermi level would lie over 0.5 eV beyond the gap, which wasn't calculated."]}, "run_times": {"this_property": ["r²SCAN single point, 2 runs (14 atoms): 21 s (32 k-points) and 46 s (96 k-points) on 4 vCPUs (Intel Xeon Platinum 8488C).", "r²SCAN single point with band energies (14 atoms, 32 k-points, bands at 54 k-points): 19 s on 16 vCPUs (AMD EPYC).", "r²SCAN single point with band energies (14 atoms, 32 k-points, bands at 8 k-points): 19 s on 4 vCPUs (AMD EPYC).", "r²SCAN+SOC single point with band energies, 5 runs (14 atoms, 32 k-points): from 26 s (bands at 7 k-points) to 76 s (bands at 45 k-points) on 16 vCPUs (AMD EPYC), summing to 4.4 min.", "Gaussian-process model of a hybrid's correction to the bands, 3 runs: 2 s each on 4 vCPUs (AMD EPYC), summing to 6 s.", "HSE06+SOC single point with band energies, 5 runs (14 atoms, 16 k-points, bands at 6 k-points, light settings): 1.9 to 2.2 min each on 32 vCPUs (AMD EPYC), summing to 10 min.", "r²SCAN+SOC single point with band energies, 3 runs (14 atoms, 32 k-points): from 2.6 min (bands at 61 k-points) to 3.5 min (bands at 62 k-points) on 16 vCPUs (Intel Xeon), summing to 8.9 min.", "BoltzTraP2, band interpolation and Boltzmann transport, 3 runs (14 atoms, 22 bands): from 19 s to 23 s (both of those: 295 irreducible k-points) on 4 vCPUs (Intel Xeon), summing to 63 s.", "BoltzTraP2, band interpolation and search for valleys (14 atoms, 22 bands, 117 irreducible k-points): 3 s on 4 vCPUs (Intel Xeon).", "Together these used 9.3 vCPU-hours."]}}